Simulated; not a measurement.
{"material": "amorphous Al₀.₅Si₀.₅N₁.₁₇ on monolayer WSe₂", "family": "amorphous insulators on monolayer channels", "design": {"channel": "WSe2", "host": "Al", "guest": "Si", "share": 0.5, "nitrogen": 1}, "what": "one cell of amorphous Al₀.₅Si₀.₅N₁.₁₇", "formula": "Al30N70Si30", "method": "Quenched from the melt with the learned potential PET-MAD, which also gave the vibrations, and relaxed with its cell in r²SCAN (our DFT code). The gap with vibrations is from one snapshot, so its difference from the gap at rest is noisy. A gap is at Γ. It passes over one filled level for every 20 anions, and up to as many empty ones that are spread over fewer than ten atoms. The optical permittivity is from r²SCAN in VASP.", "check_against_measurements": {"summary": "This method failed its check, against 20 barriers for holes by photoemission on MoS₂ and WS₂ of one or more layers. A change of insulator was 1.31 eV off (root mean square), where 0.5 was allowed and predicting no change gives 1.28. The values were 1.0 eV off, and the worst, one each of TiO₂ and ZnO, 2.5 eV. Three changes of channel on silica were 0.95 eV off, against 0.57. Six conduction edges by internal photoemission were from 0.4 eV too low to 1.4 eV too high. These figures are from before hydrogen was tethered to the anions in the melt. The channel's gap, which the barrier for electrons subtracts, is unchecked, as are the density, the permittivity and the bonds.", "properties": {}}, "caveats": ["By our own rule, a cell is partly crystallised if its cations' strongest Bragg peak is over half a perfect crystal's. Glassy ones have 0.15 to 0.4 of it, and some lie between.", "The hybrid's gaps of these glasses can miss those of real films by about 2 eV either way. Silica's is 9.9 eV against a measured 8.9 (Afanas'ev and Stesmans, 2000)."], "quench_ps": 13.8, "partly_crystallised": false, "density_g_cm3": 2.876, "optical_permittivity_zz": 4.012, "gap_ev": {"r2scan": 3.075, "hse06": 3.881, "dielectric_dependent_pbe0": 4.616, "dielectric_dependent_pbe0_with_vibrations": 4.263}, "cations": {"Al": {"anions_around": 4.0, "median_bond_angstrom": 1.901}, "Si": {"anions_around": 4.0, "median_bond_angstrom": 1.739}}, "largest_force_left_ev_angstrom": 0.033, "structure_from_learned_potential": {"lattice_angstrom": [[11.541, 0.0, 0.0], [0.0, 11.541, 0.0], [0.0, 0.0, 11.541]], "sites_fractional": [["Si", 0.7661, 0.6782, 0.4302], ["N", 0.3714, 0.9241, 0.057], ["N", 0.9265, 0.0072, 0.9017], ["Al", 0.1576, 0.5539, 0.392], ["Al", 0.833, 0.7884, 0.6577], ["Al", 0.6279, 0.0556, 0.3237], ["N", 0.0201, 0.279, 0.5914], ["N", 0.1364, 0.0232, 0.1095], ["Si", 0.7457, 0.2792, 0.7275], ["N", 0.8136, 0.5582, 0.5036], ["N", 0.1288, 0.2715, 0.3448], ["Al", 0.9155, 0.4818, 0.3134], ["N", 0.155, 0.8064, 0.9777], ["N", 0.5539, 0.7265, 0.9558], ["Si", 0.0183, 0.9878, 0.189], ["N", 0.0672, 0.8683, 0.2805], ["N", 0.5431, 0.2539, 0.1046], ["N", 0.7121, 0.8843, 0.9484], ["Al", 0.3176, 0.0768, 0.3178], ["N", 0.5819, 0.4459, 0.4603], ["N", 0.0125, 0.6819, 0.1486], ["N", 0.7352, 0.3389, 0.0493], ["Si", 0.6893, 0.6029, 0.2095], ["N", 0.208, 0.4024, 0.7735], ["Si", 0.4522, 0.2092, 0.2066], ["Si", 0.2094, 0.1518, 0.0752], ["N", 0.8285, 0.153, 0.717], ["Al", 0.1984, 0.8586, 0.3812], ["N", 0.9724, 0.5345, 0.7244], ["N", 0.3461, 0.6448, 0.9075], ["Al", 0.3564, 0.0105, 0.9232], ["N", 0.4975, 0.0168, 0.8466], ["Al", 0.8903, 0.6725, 0.0382], ["Si", 0.0898, 0.1688, 0.6649], ["Si", 0.4888, 0.9199, 0.5153], ["Si", 0.689, 0.21, 0.1192], ["N", 0.6568, 0.6639, 0.3391], ["Si", 0.699, 0.4716, 0.5465], ["Al", 0.6333, 0.8024, 0.0692], ["N", 0.2129, 0.4828, 0.2473], ["Si", 0.9472, 0.1104, 0.804], ["Al", 0.3008, 0.6179, 0.2479], ["Al", 0.611, 0.1071, 0.8959], ["N", 0.9863, 0.7428, 0.6337], ["Si", 0.8362, 0.1111, 0.3202], ["N", 0.1408, 0.5419, 0.0031], ["N", 0.1464, 0.4591, 0.5191], ["Si", 0.2805, 0.0439, 0.5739], ["Al", 0.2237, 0.2338, 0.8203], ["N", 0.1306, 0.2731, 0.107], ["N", 0.425, 0.3193, 0.3157], ["N", 0.9617, 0.1218, 0.2408], ["N", 0.8592, 0.5288, 0.9876], ["Si", 0.4842, 0.4847, 0.5705], ["N", 0.7713, 0.9734, 0.3161], ["Al", 0.2246, 0.8851, 0.1256], ["Si", 0.0351, 0.2556, 0.2225], ["Al", 0.2191, 0.5395, 0.8672], ["Si", 0.8107, 0.9866, 0.9966], ["Al", 0.4071, 0.2663, 0.4717], ["Al", 0.9697, 0.586, 0.5517], ["Al", 0.1115, 0.4375, 0.1151], ["N", 0.0092, 0.0448, 0.6714], ["N", 0.3216, 0.8801, 0.8232], ["Si", 0.1397, 0.6767, 0.0653], ["Al", 0.2718, 0.452, 0.6243], ["N", 0.6374, 0.2431, 0.8235], ["N", 0.2311, 0.1449, 0.6757], ["N", 0.6017, 0.5492, 0.6472], ["N", 0.4038, 0.9685, 0.6211], ["Si", 0.8725, 0.069, 0.6005], ["Al", 0.0451, 0.3862, 0.7375], ["N", 0.7412, 0.6992, 0.7687], ["N", 0.3055, 0.9248, 0.2773], ["N", 0.864, 0.7642, 0.3558], ["Si", 0.8731, 0.2845, 0.5166], ["Al", 0.0373, 0.8998, 0.5903], ["Al", 0.4943, 0.5898, 0.903], ["Si", 0.3626, 0.6717, 0.4669], ["N", 0.3383, 0.1255, 0.4626], ["N", 0.1759, 0.9432, 0.52], ["N", 0.715, 0.097, 0.0245], ["Si", 0.2487, 0.7602, 0.8568], ["Si", 0.8423, 0.4362, 0.0991], ["N", 0.4557, 0.7913, 0.4617], ["N", 0.7532, 0.7219, 0.1306], ["Al", 0.512, 0.47, 0.3212], ["N", 0.9665, 0.3877, 0.1809], ["Si", 0.677, 0.3652, 0.9], ["N", 0.4894, 0.0664, 0.2479], ["N", 0.5643, 0.4558, 0.9279], ["Si", 0.4318, 0.9366, 0.1925], ["Si", 0.996, 0.7287, 0.2928], ["N", 0.9327, 0.3694, 0.4188], ["N", 0.5577, 0.8098, 0.7292], ["Si", 0.6316, 0.6954, 0.658], ["N", 0.2737, 0.147, 0.9425], ["Al", 0.574, 0.4097, 0.0788], ["N", 0.4231, 0.6033, 0.3438], ["N", 0.1696, 0.6675, 0.775], ["Al", 0.2587, 0.3251, 0.2643], ["N", 0.9485, 0.7324, 0.886], ["N", 0.8558, 0.1428, 0.4719], ["Al", 0.5207, 0.7328, 0.3251], ["Si", 0.6484, 0.7908, 0.8537], ["N", 0.7943, 0.506, 0.2214], ["N", 0.9041, 0.9185, 0.1047], ["N", 0.5264, 0.8235, 0.1912], ["N", 0.0488, 0.225, 0.8056], ["N", 0.2307, 0.6987, 0.4008], ["N", 0.8553, 0.928, 0.5775], ["N", 0.0106, 0.6024, 0.3789], ["N", 0.6034, 0.9904, 0.4687], ["Al", 0.7421, 0.9061, 0.4654], ["Al", 0.8408, 0.545, 0.8305], ["N", 0.3683, 0.5816, 0.5819], ["Al", 0.4002, 0.7595, 0.03], ["Al", 0.0052, 0.8696, 0.9523], ["N", 0.7118, 0.7605, 0.5451], ["Al", 0.8126, 0.8444, 0.2262], ["N", 0.7548, 0.336, 0.5878], ["N", 0.7845, 0.399, 0.806], ["N", 0.3077, 0.1794, 0.1906], ["Si", 0.0244, 0.6744, 0.768], ["N", 0.272, 0.7185, 0.1344], ["N", 0.4023, 0.3622, 0.5926], ["Si", 0.0732, 0.3423, 0.4612], ["N", 0.5646, 0.5248, 0.1783], ["Si", 0.4481, 0.9146, 0.7529], ["N", 0.7189, 0.1856, 0.2643]]}, "structure_after_r2scan": {"lattice_angstrom": [[11.992, 0.055, 0.027], [0.055, 11.064, -0.024], [0.027, -0.024, 11.456]], "sites_fractional": [["Si", 0.7646, 0.6872, 0.424], ["N", 0.3633, 0.9298, 0.0564], ["N", 0.9277, 0.0146, 0.9128], ["Al", 0.1593, 0.5477, 0.3962], ["Al", 0.8252, 0.8005, 0.6674], ["Al", 0.6267, 0.064, 0.3211], ["N", 0.0306, 0.2729, 0.5899], ["N", 0.1305, 0.0255, 0.1154], ["Si", 0.7549, 0.2843, 0.7274], ["N", 0.8126, 0.554, 0.485], ["N", 0.1433, 0.2341, 0.3412], ["Al", 0.9114, 0.4838, 0.3231], ["N", 0.1531, 0.8109, 0.9777], ["N", 0.5532, 0.7257, 0.9539], ["Si", 0.0157, 0.9827, 0.1935], ["N", 0.0645, 0.8685, 0.2909], ["N", 0.545, 0.2581, 0.1144], ["N", 0.7062, 0.8965, 0.9387], ["Al", 0.2598, 0.0953, 0.3188], ["N", 0.587, 0.4348, 0.4517], ["N", 0.018, 0.6764, 0.1505], ["N", 0.731, 0.3442, 0.0497], ["Si", 0.6901, 0.6076, 0.2098], ["N", 0.2135, 0.4034, 0.7637], ["Si", 0.4486, 0.2038, 0.2054], ["Si", 0.2069, 0.1532, 0.0704], ["N", 0.8545, 0.1737, 0.7217], ["Al", 0.1998, 0.8554, 0.3777], ["N", 0.9737, 0.534, 0.7168], ["N", 0.3437, 0.6457, 0.9051], ["Al", 0.361, 0.0149, 0.9207], ["N", 0.499, 0.0134, 0.8504], ["Al", 0.893, 0.6784, 0.045], ["Si", 0.0908, 0.1569, 0.6661], ["Si", 0.4591, 0.9598, 0.4889], ["Si", 0.6862, 0.2144, 0.1263], ["N", 0.6565, 0.6838, 0.3348], ["Si", 0.7018, 0.4658, 0.5346], ["Al", 0.6268, 0.8084, 0.0671], ["N", 0.2066, 0.481, 0.246], ["Si", 0.954, 0.1172, 0.8128], ["Al", 0.2974, 0.6181, 0.2534], ["Al", 0.6255, 0.0827, 0.8973], ["N", 0.9759, 0.7542, 0.6345], ["Si", 0.832, 0.1089, 0.3291], ["N", 0.1409, 0.5378, 0.9967], ["N", 0.1798, 0.4294, 0.5023], ["Si", 0.2832, 0.0357, 0.58], ["Al", 0.2252, 0.2356, 0.8155], ["N", 0.1197, 0.2698, 0.1011], ["N", 0.4201, 0.3154, 0.3185], ["N", 0.953, 0.1174, 0.2444], ["N", 0.8643, 0.5306, 0.9896], ["Si", 0.4941, 0.4771, 0.5665], ["N", 0.7609, 0.9701, 0.3348], ["Al", 0.2243, 0.8885, 0.1208], ["Si", 0.0314, 0.2472, 0.2179], ["Al", 0.2212, 0.5401, 0.8625], ["Si", 0.8126, 0.9864, 0.0025], ["Al", 0.4227, 0.2485, 0.471], ["Al", 0.9538, 0.5969, 0.5498], ["Al", 0.1037, 0.4384, 0.1147], ["N", 0.0074, 0.0301, 0.6726], ["N", 0.3221, 0.8849, 0.8185], ["Si", 0.1412, 0.6748, 0.0653], ["Al", 0.2886, 0.4402, 0.6161], ["N", 0.6561, 0.227, 0.8229], ["N", 0.2281, 0.1432, 0.6706], ["N", 0.609, 0.5433, 0.6372], ["N", 0.4044, 0.9692, 0.6244], ["Si", 0.8711, 0.0678, 0.6127], ["Al", 0.0574, 0.3872, 0.7282], ["N", 0.7416, 0.6966, 0.7698], ["N", 0.2919, 0.9362, 0.2725], ["N", 0.8676, 0.7547, 0.3462], ["Si", 0.8907, 0.2829, 0.52], ["Al", 0.0662, 0.8878, 0.606], ["Al", 0.4882, 0.5893, 0.8961], ["Si", 0.3679, 0.677, 0.464], ["N", 0.3517, 0.0964, 0.4546], ["N", 0.184, 0.9369, 0.5226], ["N", 0.7169, 0.0945, 0.0376], ["Si", 0.2482, 0.7663, 0.8579], ["Si", 0.8415, 0.4369, 0.1017], ["N", 0.4448, 0.8116, 0.4443], ["N", 0.7483, 0.7292, 0.1256], ["Al", 0.512, 0.4642, 0.3172], ["N", 0.9642, 0.387, 0.1844], ["Si", 0.6735, 0.3622, 0.8972], ["N", 0.4981, 0.062, 0.2378], ["N", 0.5576, 0.4498, 0.923], ["Si", 0.4203, 0.9429, 0.194], ["Si", 0.9976, 0.7264, 0.2957], ["N", 0.9557, 0.3613, 0.4159], ["N", 0.5566, 0.8007, 0.7292], ["Si", 0.6368, 0.6923, 0.6558], ["N", 0.2718, 0.1499, 0.9391], ["Al", 0.5757, 0.4138, 0.076], ["N", 0.424, 0.6018, 0.3401], ["N", 0.165, 0.6774, 0.7727], ["Al", 0.2637, 0.3285, 0.2668], ["N", 0.9483, 0.7352, 0.8859], ["N", 0.8673, 0.1358, 0.4778], ["Al", 0.5164, 0.735, 0.3181], ["Si", 0.6448, 0.7884, 0.8517], ["N", 0.7962, 0.5105, 0.2255], ["N", 0.9033, 0.9119, 0.1093], ["N", 0.506, 0.8151, 0.1768], ["N", 0.0601, 0.2226, 0.8063], ["N", 0.2356, 0.6929, 0.402], ["N", 0.7921, 0.952, 0.6269], ["N", 0.0173, 0.6011, 0.3909], ["N", 0.5837, 0.0209, 0.4683], ["Al", 0.707, 0.9285, 0.4971], ["Al", 0.8396, 0.5543, 0.8329], ["N", 0.3809, 0.5785, 0.5777], ["Al", 0.4042, 0.7602, 0.0408], ["Al", 0.0072, 0.8728, 0.9555], ["N", 0.7133, 0.7624, 0.545], ["Al", 0.8047, 0.8458, 0.2332], ["N", 0.7696, 0.3364, 0.5833], ["N", 0.7714, 0.4131, 0.8043], ["N", 0.3074, 0.184, 0.1818], ["Si", 0.0241, 0.6771, 0.7682], ["N", 0.2676, 0.7162, 0.1341], ["N", 0.4184, 0.3484, 0.5941], ["Si", 0.0901, 0.3224, 0.4577], ["N", 0.5708, 0.5297, 0.1798], ["Si", 0.4502, 0.9108, 0.7516], ["N", 0.7221, 0.1918, 0.2706]]}, "run_times": ["r²SCAN and HSE06 on the channel in our DFT code, 2 runs (3 to 12 atoms): 24 to 45 s each on 16 vCPUs (AMD EPYC, Intel Xeon).", "melt, quench and vibrations of the glass with PET-MAD, 6 runs (130 atoms): 1,259 to 3,785 s each on 4 vCPUs (AMD EPYC, Intel Xeon).", "r²SCAN relaxation of the glass in our DFT code, 5 runs (130 atoms): 117 to 394 s each on 16 vCPUs (AMD EPYC, Intel Xeon).", "levels of the glass in our DFT code, once with HSE06 and twice with dielectric-dependent PBE0, 5 runs (130 atoms): 137 to 277 s each on 16 vCPUs (AMD EPYC, Intel Xeon).", "r²SCAN relaxation of the glass in our DFT code, with no result: 255 s on 16 vCPUs (Intel Xeon).", "melt and quench of the film with PET-MAD, 16 runs (171 atoms): 2,177 to 3,302 s each on 4 vCPUs (AMD EPYC).", "relaxation of the sheet on the film with PET-MAD and D3, 16 runs (207 atoms): 359 to 943 s each on 4 vCPUs (AMD EPYC).", "r²SCAN+rVV10 relaxation of the stack in our DFT code, 16 runs (207 atoms): 64 to 144 s each on 16 vCPUs (AMD EPYC, Intel Xeon)."]}